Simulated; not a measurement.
{"step": "CH3C* → CH3* + C*", "face": "IrAl(110)", "about": "Part of a network of reactions for the thermal atomic layer deposition of IrAl on itself. The slab was cut from the crystal at rev-vdW-DF2's lattice (a = 3.006 Å), and is 6.5 Å thick, with its lowest 50% of atoms held and Al and Ir outermost. In rev-vdW-DF2 it had the lowest surface energy, by only 1 to 3%, of 8 endings of 5 low-index faces that aren't polar, each in its smallest cell, at chemical potentials midway between those of the film's equilibria with its two neighbouring solids. In rev-vdW-DF2's tests of this slab with Cl, CO and an adatom, a finer k-mesh than the energies' moved an energy of adsorption by up to 0.04 eV (2.2%), a wider cell (where the site was the same) by 0.02 eV (1.0%), and more held layers by 0.08 eV (4.1%), where the percentages are of those energies' mean size.", "method": "Plane-wave PAW DFT in our DFT code. rev-vdW-DF2 made the structures and vibrations, from starts that learned potentials proposed, and r²SCAN+rVV10, optB88-vdW and RPBE are single points on those structures. optB88-vdW is close kin to rev-vdW-DF2, so their agreement shows little, and RPBE has no dispersion, so it binds large fragments too weakly. A star marks what is adsorbed. Each fragment is alone in its cell on a clean face, where a film that grows is crowded and rough. Energies are electronic, with no zero-point energy unless they say so. The slab is Al32Ir32, with its lowest 32 atoms held, in a cell of 1.02 nm² by 22.5 Å, with a dipole correction. Its k-mesh is 2×2 shifted for structures and 3×3 for energies, which are extrapolated from a Gaussian smearing of 0.2 eV. Each energy had a search for lower electronic states. rev-vdW-DF2's also tested for a magnet, and the other methods have spin only where it found one. Wavenumbers are with the slab held still, so by the reduced mass the stretch of a bond to one of its atoms is too low, by up to about half where that atom is much the lighter. Reactants and products are each at their lowest found, and apart, from runs that aren't among those timed here. Atoms count as bonded within 1.22 times the sum of their covalent radii plus 0.1 Å, and hollows of different stacking aren't told apart.", "search": "The learned potential PET-MAD began 18 scans and 40 guesses with the bonds half made, and refined the lowest, which it also tried at 24 other places. Another learned potential climbed from 32 copies of the lowest tops. DFT tried 2 of the lowest paths, and a lower one may exist. Moves between sites and conformers are taken to be faster than the step. One calculator jumped between all these structures, which is the likely cause of any warning on its trajectory's energy.", "known_errors": ["Against 15 barriers of small molecules on Ru, Rh, Ir and NiAl, derived from measurements (three are those of functionals that match molecular beams, one of them RPBE), the mean absolute error was 0.41 eV (46% of the mean size) in rev-vdW-DF2, 0.50 (55%) in r²SCAN+rVV10, 0.35 (39%) in optB88-vdW and 0.16 (18%) in RPBE. On average rev-vdW-DF2 put the 7 from the gas 0.56 eV (77%) too low, the 5 splittings on the surface 0.29 eV (31%) too low and the 3 recombinations 0.28 eV (22%) too high. In rev-vdW-DF2, 29 differences between them of over 0.2 eV (0.87 on average) were 58% off, and 86% had the right sign. So rev-vdW-DF2 missed our pass mark (0.2 eV and 25%, with differences under 50% off and 85% right in sign). RPBE met it. Trends between faces are barely tested. No measured case had a halogen, a precursor or a large ligand, or was on Mo or a silicide.", "A random 162 steps were searched again on PET-MAD alone, about three times as hard and from another seed. In rev-vdW-DF2 its top was over 0.1 eV lower (about 14% of a typical barrier) in 24, and that much higher in 11. Only 10 of the lower ones were converged saddles that lead to the products, and those were at most 0.5 eV lower.", "As a test of the program alone, VASP made r²SCAN+rVV10 single points on the same structures for 1099 steps of smaller fragments without spin. Its barriers differed from our DFT code's by a mean 0.004 eV (0.6% of their mean size), and by at most 0.03."], "outcome": "The top is a saddle that was converged on DFT's forces, with a negative curvature along its mode. DFT relaxations from its two sides gave the structures before and after it. Those could stop at 0.05 eV/Å, so either may be a shelf and no true minimum.", "top_above_the_reactants_eV": {"rev-vdW-DF2": 2.05, "r²SCAN+rVV10": 2.19, "optB88-vdW": 1.97, "RPBE": 2.11, "range": "0.22 eV, 11% of their mean size (0.22 eV without RPBE)"}, "reaction_energy_eV": {"rev-vdW-DF2": 1.19, "r²SCAN+rVV10": 1.2, "optB88-vdW": 1.12, "RPBE": 1.45, "range": "0.33 eV, 27% of their mean size (0.08 eV without RPBE)", "signs": "agree"}, "rates": {"about": "By transition-state theory, at kT/h over the highest in free energy of the top and the two sides, with no tunnelling, diffusion or count of equivalent paths. Where two fragments meet, a constant is per site, and is to be multiplied by both coverages. The adsorbate's atoms vibrate harmonically on a rigid slab, with imaginary modes and those under 50 cm⁻¹ raised to that, which understates the entropy of what is loosely bound.", "°C": [200, 300, 400], "forward": {"rev-vdW-DF2_zero_point_change_to_the_top_eV": -0.08, "rev-vdW-DF2_prefactor_over_the_top_at_300_°C_per_s": "3.5e+12", "log10_rate_constant_per_s": {"rev-vdW-DF2": [-8.5, -4.8, -2.2], "r²SCAN+rVV10": [-9.9, -5.9, -3.1], "optB88-vdW": [-7.6, -4.0, -1.5], "RPBE": [-9.1, -5.3, -2.6], "range": [2.3, 1.9, 1.6], "range_without_RPBE": [2.3, 1.9, 1.6]}}, "backward": {"rev-vdW-DF2_zero_point_change_to_the_top_eV": -0.04, "rev-vdW-DF2_prefactor_over_the_top_at_300_°C_per_s": "2.2e+12", "log10_rate_constant_per_s": {"rev-vdW-DF2": [3.5, 5.1, 6.2], "r²SCAN+rVV10": [2.3, 4.1, 5.3], "optB88-vdW": [3.8, 5.3, 6.4], "RPBE": [5.7, 6.9, 7.7], "range": [3.4, 2.8, 2.4], "range_without_RPBE": [1.5, 1.2, 1.1]}}}, "in_rev-vdW-DF2": {"apart": {"CH3C*": "C to 2 Ir", "CH3*": "C to 1 Ir", "C*": "C to 2 Al and 2 Ir"}, "along_the_path": {"before": {"eV_against_the_top_on_the_structures_mesh": -2.0, "parting_C1–C2_Å": 1.48, "bonded": "C to 2 Ir"}, "top": {"eV_against_the_top_on_the_structures_mesh": 0.0, "parting_C1–C2_Å": 2.21, "bonded": "C to 1 Al and 2 Ir; C to 1 Al"}, "after": {"eV_against_the_top_on_the_structures_mesh": -0.58, "parting_C1–C2_Å": 3.33, "bonded": "C to 1 Al and 2 Ir; C to 1 Al"}}, "at_the_top": {"bonds_to_the_slab_Å": {"C1–Ir(s)": [1.92, 1.92], "C1–Al(s)": [2.11], "C2–Al(s)": [2.12]}, "own_bonds_Å": {"C2–H3": 1.1, "C2–H4": 1.09, "C2–H5": 1.1}, "bader_charge_e": -1.07, "bader_charges_e": {"C1": -0.71, "C2": -0.48, "H3": 0.03, "H4": 0.05, "H5": 0.03}, "work_function_eV": {"clean": 5.22, "with_it": 4.87}, "d_band_centre_of_the_bonded_atoms_when_clean_eV": -1.69, "largest_move_of_a_slab_atom_Å": 0.68, "wavenumbers_cm-1": "281i 58 136 337 355 475 540 663 726 1115 1350 1385 2915 3021 3043", "structure_Å": "C1 0.00 0.00 1.05; C2 -1.25 0.89 2.64; H3 -2.23 0.45 2.90; H4 -0.47 0.34 3.17; H5 -1.19 1.95 2.90; Al(s) -1.68 1.19 0.58; Ir(s) 1.19 0.91 -0.15; Ir(s) -0.46 -1.42 -0.15"}}, "run_times": ["a search for a fragment's poses with the learned potential PET-MAD (69 atoms): 75 s on 16 vCPUs (AMD EPYC).", "a search for a step's saddles with the learned potential PET-MAD (69 atoms): 550 s on 16 vCPUs (AMD EPYC).", "rev-vdW-DF2 search for a saddle and its ends in our DFT code, with the learned potential PET-MAD choosing the steps (69 atoms): 435 s on 16 vCPUs (AMD EPYC).", "rev-vdW-DF2 relaxation of a slab in our DFT code (64 atoms): 18 s on 16 vCPUs (AMD EPYC).", "rev-vdW-DF2 single point on a slab in our DFT code, with a search for lower electronic states, 3 runs (64 to 69 atoms): 18 to 293 s each on 16 vCPUs (AMD EPYC, Intel Xeon).", "r²SCAN+rVV10 single point on a slab in our DFT code, with a search for lower electronic states, 2 runs (64 to 69 atoms): 67 to 127 s each on 16 vCPUs (AMD EPYC, Intel Xeon).", "optB88-vdW single point on a slab in our DFT code, with a search for lower electronic states, 2 runs (64 to 69 atoms): 24 to 63 s each on 16 vCPUs (AMD EPYC, Intel Xeon).", "RPBE single point on a slab in our DFT code, with a search for lower electronic states, 2 runs (64 to 69 atoms): 18 to 63 s each on 16 vCPUs (AMD EPYC, Intel Xeon).", "searches for saddles and their ends with a learned potential, and not DFT (69 atoms): 11 s on one shared H100.", "rev-vdW-DF2 force constants of an adsorbate by finite differences in our DFT code (69 atoms): 294 s on 16 vCPUs (AMD EPYC)."]}